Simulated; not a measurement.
{"series": "Mn adatoms on α-quartz SiO₂(0001), with different endings", "what_changes": "the surface's ending", "about": "These values are gathered from the members' own records, and the series may have further members that aren't given here. A pair of members is compared in the methods that have both. The methods disagree on it if two put it in opposite orders, each by more than any stated margin, and it's otherwise too close to tell if one is within that margin. Signs are counted likewise. A percentage is null where the mean size is within the margin. Agreement between methods doesn't show that they're right.", "quantities": [{"quantity": "adsorption energy, in eV", "methods_and_checks": ["Plane-wave PAW in the DFT code. Sites and paths were searched on a learned potential that was corrected to each member's first method, and were converged in every semilocal one, while any hybrid's values are single points. An adsorption energy is from the clean slab and the free atom, and is negative where the atom binds. Against 26 measured adsorption energies of metal atoms, nearly all on metals, r²SCAN+rVV10's median error is 26% (0.53 eV; always guessing the measured median gives 15%), and it binds too strongly in 21. That misses our mark of 10%."], "members": [{"member": "bare α-quartz SiO₂(0001), closed by siloxane bridges", "note": "Its own record lists a doubt.", "r²SCAN+rVV10": -0.126, "rev-vdW-DF2": -0.128, "PBEsol": -0.034, "HSE06+D3(BJ)": -0.31}, {"member": "α-quartz SiO₂(0001) with 9.7 geminal silanols per nm²", "note": "Its own record lists a doubt, and the adatom is only metastable on the surface. The search's lowest site opens no bond of the surface's caps. A separate start, with the atom inside one of the surface's bonds to H, ended with one O–H bond open, 2.18 eV lower in r²SCAN+rVV10. So any barriers are those of a metastable adatom, and the barrier to that reaction wasn't calculated. Any adsorption energy in this series is that of the opened structure.", "r²SCAN+rVV10": -2.467, "rev-vdW-DF2": -2.164, "PBEsol": -2.329}], "agreement": {"margin": 0.02, "all methods": {"on_each_member's_sign": {"agree": 2, "disagree": 0}, "on_each_pair's_order": {"agree": 1, "disagree": 0}}, "rev-vdW-DF2 against r²SCAN+rVV10": {"on_each_member's_sign": {"agree": 2, "disagree": 0}, "on_each_pair's_order": {"agree": 1, "disagree": 0}, "mean_difference": 0.15, "mean_absolute_difference_as_percent_of_the_mean_size": 11.8, "mean_absolute_difference_in_changes_between_members_as_percent_of_their_mean_size": 13.0}, "PBEsol against r²SCAN+rVV10": {"on_each_member's_sign": {"agree": 2, "disagree": 0}, "on_each_pair's_order": {"agree": 1, "disagree": 0}, "mean_difference": 0.115, "mean_absolute_difference_as_percent_of_the_mean_size": 8.9, "mean_absolute_difference_in_changes_between_members_as_percent_of_their_mean_size": 2.0}}}]}